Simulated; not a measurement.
{"formula": "Na6Pb3P4S16", "space_group": "R3m", "property": "surface energy and band edges", "of": {"face": "(1 0 -1 1)", "terminations": ["S, with 2 Na at 1.22 Å beneath it as cut", "2 Pb, with 2 S at 0.13 Å and 3 S at 0.49 Å beneath it as cut"]}, "method": {"name": "r²SCAN on a slab", "program": "dft"}, "notes": ["The cut isn't flat, but goes round some atoms.", "The cut breaks 8.6 Na–S (2.88 to 3.03 Å) and 1.7 Pb–S (3.24 Å) bonds per nm², for the two new faces together.", "The slab's two sides differ, so its energy and stress are their means, and any pair of numbers is in the order of the terminations.", "The slab is bare and stoichiometric. A learned potential (PET-OMat) chose its cut.", "The values leave out spin–orbit coupling.", "The remaining notes are on the crystal's structure and ground state.", "The gap in r²SCAN is typically 20 to 30% too narrow, by our tests.", "With spin–orbit coupling a gap in r²SCAN is usually too narrow, so it needn't be nearer the real one than the gap without."], "caution": "Some of these results are doubtful; see the notes after them.", "values": {"mean_surface_energy_J_per_m2": null, "ionisation_energy_eV": null, "electron_affinity_eV": null}, "structure": {"cell": {"a": 19.495, "c": 6.202}, "sites": [["Na", "18c", 0.0207, 0.2365, 0], ["Pb", "9b", 0.2448, 0.7552, 0.1314], ["P", "3a", 0, 0, 0.7834], ["P", "9b", 0.1581, 0.8419, 0.4397], ["S", "3a", 0, 0, 0.4536], ["S", "9b", 0.0991, 0.9009, 0.3648], ["S", "9b", 0.169, 0.831, 0.7642], ["S", "9b", 0.2755, 0.7245, 0.5563], ["S", "18c", 0.0973, 0.3661, 0.3007]], "relaxed_in": "r²SCAN", "starting_structure": "a measured one from the Crystallography Open Database", "slab": {"atoms": 87, "thickness_A": 17.5, "surface_cell": {"a": 11.44, "b": 11.44, "gamma": 116.8}}}, "ground_state": {"method": "r²SCAN", "program": "dft", "energy_above_hull_meV_per_atom": 0, "magnetic_order": "none"}, "notes_on_the_results": {"notes": ["As cut, the slab has an electric field inside, from a polar cut or from charge that passes between its sides, and it wasn't relaxed. Another termination of this face needn't have one. Such a field tilts a slab's levels, and makes its energy depend on its thickness. So its figures are unreliable, and none is given as a value."], "on_the_method": {"known_error": "None applies, since it gives no value."}}, "run_times": {"this_property": ["The learned potential PET-OMat, first guess at the structure, which DFT may not use (29 atoms): 10 s on 4 vCPUs (AMD EPYC).", "The learned potential PET-OMat, screening and relaxations of candidate slabs, 6 runs (at most 128 atoms): from 92 s (1 face) to 9.7 min (12 faces) on 16 vCPUs, summing to 25 min.", "r²SCAN single point, 25 runs: from 18 s (58 atoms, 12 k-points) to 13 min (174 atoms, 25 k-points, cell with vacuum) on 16 vCPUs (AMD EPYC), summing to 66 min.", "r²SCAN single point, 5 runs (29 atoms): from 27 s (20 k-points) to 59 s (40 k-points) on 4 vCPUs (AMD EPYC), summing to 3.1 min.", "r²SCAN relaxation in a fixed cell (87 atoms, 4 k-points, cell with vacuum, 14 steps): 3.1 min on 16 vCPUs (AMD EPYC).", "r²SCAN single point with band energies (29 atoms, 16 k-points, bands at 1 k-point): 18 s on 4 vCPUs (AMD EPYC).", "HSE06 single point with band energies (29 atoms, 16 k-points, bands at 1 k-point): 49 s on 32 vCPUs (AMD EPYC).", "Together these used 26 vCPU-hours.", "These runs were for 10 cuts of its faces together."]}}